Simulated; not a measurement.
{"formula": "ZrCrP", "space_group": "P4/nmm", "property": "altermagnetism and spin splitting", "method": {"name": "r²SCAN", "program": "dft", "known_error": "Its classing of a given order agreed with a second analysis for all 137 antiferromagnets in our tests, so it is as sure as the calculated order and structure."}, "notes": ["These values belong to the calculated collinear order, which may well not be the real one, and another order would have others.", "In the calculated order, spins are opposed in all of the Cr–Cr pairs at 2.59 Å and in none at 3.67 Å. The real crystal's pattern can be another.", "The remaining notes are on the crystal's structure and ground state.", "r²SCAN puts the magnetic metals Cr, Fe and Co too low in energy beside many of their compounds, so one that has been made can seem unstable, most of all where that element is among its competing phases.", "r²SCAN can give a metal moments that are too large, or that the real one lacks, and can choose the wrong order.", "r²SCAN's large moments on Cr made several metals' volumes over 5% too large in our tests."], "caution": "The crystal's structure or ground state is in some doubt; see the notes after the results.", "structure": {"origin_choice": 2, "cell": {"a": 3.669, "c": 6.879}, "sites": [["Zr", "2c", 0.25, 0.25, 0.3503], ["Cr", "2a", 0.75, 0.25, 0], ["P", "2c", 0.25, 0.25, 0.7556]], "relaxed_in": "r²SCAN", "starting_structure": "a calculated one from the Alexandria database"}, "values": {"is_altermagnet": false, "largest_spin_moment_within_a_sphere_μB": 2.57}, "ground_state": {"method": "r²SCAN", "program": "dft", "energy_above_hull_meV_per_atom": 33, "magnetic_order": "antiferromagnetic"}, "notes_on_the_results": {"notes": ["It isn't an altermagnet, since an inversion takes one spin's atoms to the other's, which makes the two spins' bands the same at every k-point. None of the orders that were searched is one.", "The remaining notes are on the crystal's structure and ground state.", "The crystal's relaxation began in space group C2/m with 6 atoms in the primitive cell, and ended within 0.03 Å of the higher symmetry of space group P4/nmm.", "Another structure of this formula, one from the Materials Project in space group Pnma, lies 12 meV per atom below the crystal."]}}